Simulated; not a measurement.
{"formula": "CdI2", "space_group": "P-3m1", "property": "one free layer's structure and bands, and the energy to peel it off the crystal", "method": {"name": "r²SCAN+rVV10, with HSE06 for the gap that is marked so", "program": "dft", "known_error": "In our tests its exfoliation energies lay within the wide scatter of measurements for three crystals and 35% under the one measurement for a fourth, the gaps of 11 monolayers were on average a fifth narrower than tunnelling spectra give on a substrate (which itself narrows them), and the ionisation energies of three dichalcogenides were within 0.15 eV of the usual values on a substrate, so that with the narrow gaps their affinities came out 0.4 to 0.6 eV too large, while wide-gap BN's ionisation energy was 1.5 eV too small. Those tests were all without HSE06."}, "notes": ["The layer's other figures leave out spin–orbit coupling.", "The shortest contact between the crystal's layers is I–I.", "The layer was relaxed with about 14 Å of vacuum between its images, keeping its symmetry, and wasn't tested for distortions or unstable vibrations. Its cell is converged to about 0.3% by its stress, with any steps made between relaxations in fixed cells.", "The space group and the ground state are the bulk crystal's, as are the sizes of the errors in the later notes, though their warnings about the method hold for the layer too.", "The remaining notes are on the crystal's structure and ground state.", "The gap of a halide in r²SCAN+rVV10 is typically 25 to 35% too narrow, by our tests.", "With spin–orbit coupling a gap in r²SCAN+rVV10 is usually too narrow, so it needn't be nearer the real one than the gap without."], "caution": "Some of these results are doubtful; see the notes after them.", "structure": {"free_layer": {"layer_group_in_its_standard_setting": "p-3m1", "cell": {"a": 4.247, "b": 4.247, "gamma": 120.0}, "columns": ["element", "x", "y", "height_Å"], "atoms": [["Cd", 0.0, 0.0, 0.0], ["I", 0.6667, 0.3333, -1.722], ["I", 0.3333, 0.6667, 1.722]], "relaxed_in": "r²SCAN+rVV10"}, "bulk_crystal": {"cell": {"a": 4.247, "c": 20.691}, "sites": [["Cd", "1a", 0, 0, 0], ["Cd", "2d", "1/3", "2/3", 0.3331], ["I", "2c", 0, 0, 0.25], ["I", "2d", "1/3", "2/3", 0.5838], ["I", "2d", "1/3", "2/3", 0.9169]], "relaxed_in": "r²SCAN+rVV10", "starting_structure": "a calculated one from the Materials Project"}}, "values": {"exfoliation_energy_meV_per_Å2": 12.6, "exfoliation_energy_meV_per_atom": 65, "layer_band_gap_eV": 2.91, "layer_gap_is_direct": false, "layer_least_direct_gap_eV": 3.13, "layer_valence_top_at": "a point 0.2 of the way from Γ to M", "layer_conduction_bottom_at": "M", "layer_band_gap_hse06_eV": 3.44, "layer_band_gap_with_spin_orbit_eV": 2.6, "layer_ionisation_energy_eV": 6.64, "layer_electron_affinity_eV": 3.73, "layer_magnetic_order": "none", "layer_thickness_between_outermost_nuclei_Å": 3.44, "layer_strain_when_freed_percent": 0.0, "layer_spacing_in_the_crystal_Å": 6.9, "shortest_contact_between_layers_Å": 4.24}, "ground_state": {"method": "r²SCAN+rVV10", "program": "dft", "energy_above_hull_meV_per_atom": 0, "magnetic_order": "none"}, "notes_on_the_results": {"notes": ["Where the edges lie is less sure than the gap, since other valleys may come close.", "In HSE06, by the DFT code, at the same positions and without spin–orbit coupling, the layer's gap is 3.44 eV, indirect by 0.23 eV. The crystal's gap in HSE06 is 3.14 eV.", "In the DFT code's r²SCAN+rVV10, the layer's gap is 2.60 eV with spin–orbit coupling and 2.91 eV without."]}, "run_times": {"this_property": ["r²SCAN+rVV10 single point, 7 runs: from 3 s (3 atoms, 36 k-points, cell with vacuum) to 15 s (9 atoms, 72 k-points) on 4 vCPUs (AMD EPYC), summing to 45 s.", "r²SCAN+rVV10 single point, 2 runs (9 atoms, 72 k-points): 7 to 10 s each on 16 vCPUs (AMD EPYC).", "r²SCAN+rVV10 relaxation in a fixed cell, 4 runs (3 atoms, 36 k-points, cell with vacuum): from 8 s (3 steps) to 8 s (4 steps) on 4 vCPUs (AMD EPYC), summing to 32 s.", "r²SCAN+rVV10 single point with band energies, 6 runs (3 atoms, 36 k-points, cell with vacuum): from 5 s (bands at 12 k-points) to 9 s (bands at 43 k-points) on 4 vCPUs (AMD EPYC), summing to 43 s.", "HSE06 single point with band energies, 2 runs (36 k-points): 11 s (3 atoms, bands at 3 k-points, cell with vacuum) and 15 s (9 atoms, bands at 1 k-point) on 16 vCPUs (AMD EPYC).", "r²SCAN+rVV10+SOC single point with band energies (3 atoms, 36 k-points, bands at 10 k-points, cell with vacuum): 10 s on 4 vCPUs (AMD EPYC).", "r²SCAN+rVV10+SOC single point with band energies (3 atoms, 36 k-points, with a search for the band edges over many further k-points, cell with vacuum): 6 s on 16 vCPUs (AMD EPYC).", "Together these used 22 vCPU-minutes."]}}